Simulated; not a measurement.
{"formula": "CaAl2As2O7", "space_group": "R32", "property": "surface energy and band edges", "of": {"face": "(1 1 -2 0)", "terminations": ["2 O, with CaAl2As2O at 1.64 Å beneath it as cut", "2 O, with 2 O at 0.40 Å beneath it as cut"]}, "method": {"name": "r²SCAN on a slab", "program": "dft"}, "notes": ["The cut isn't flat, but goes round some atoms.", "The cut breaks 5.9 As–O (1.79 Å) and 5.9 Ca–O (2.44 Å) bonds per nm², for the two new faces together.", "The slab's two sides differ, so its energy and stress are their means, and any pair of numbers is in the order of the terminations.", "The slab is bare and stoichiometric. A learned potential (PET-OMat) chose its cut.", "The remaining notes are on the crystal's structure and ground state.", "The gap in r²SCAN is typically 20 to 30% too narrow, by our tests."], "caution": "Some of these results are doubtful; see the notes after them.", "structure": {"cell": {"a": 5.112, "c": 22.973}, "sites": [["Ca", "3a", 0, 0, 0], ["Al", "6c", 0, 0, 0.4262], ["As", "6c", 0, 0, 0.2293], ["O", "3b", 0, 0, 0.5], ["O", "18f", 0.0134, 0.3859, 0.9352]], "relaxed_in": "r²SCAN", "starting_structure": "a calculated one from the Open Quantum Materials Database", "slab": {"atoms": 72, "thickness_A": 15.3, "surface_cell": {"a": 8.21, "b": 8.85, "gamma": 111.1}}}, "values": {"mean_surface_energy_J_per_m2": null, "ionisation_energy_eV": null, "electron_affinity_eV": null}, "ground_state": {"method": "r²SCAN", "program": "dft", "energy_above_hull_meV_per_atom": 18, "magnetic_order": "none"}, "notes_on_the_results": {"notes": ["As cut, the slab has an electric field inside, from a polar cut or from charge that passes between its sides, and it wasn't relaxed. Another termination of this face needn't have one. Such a field tilts a slab's levels, and makes its energy depend on its thickness. So its figures are unreliable, and none is given as a value."], "on_the_method": {"known_error": "None applies, since it gives no value."}}, "run_times": {"this_property": ["The learned potential PET-OMat, first guess at the structure, which DFT may not use (12 atoms): 8 s on 4 vCPUs (Intel Xeon).", "The learned potential PET-OMat, screening and relaxations of candidate slabs, 4 runs (at most 128 atoms): from 2.7 min (1 face) to 14 min (13 faces) on 16 vCPUs (AMD EPYC), summing to 23 min.", "r²SCAN single point, 12 runs: from 14 s (72 atoms, 3 k-points, cell with vacuum) to 5.6 min (120 atoms, 42 k-points, cell with vacuum) on 16 vCPUs, summing to 13 min.", "r²SCAN single point, 4 runs: from 13 s (12 atoms, 84 k-points) to 49 s (36 atoms, 6 k-points, cell with vacuum) on 4 vCPUs, summing to 2.2 min.", "r²SCAN single point, 4 runs: from 10 s (12 atoms, 90 k-points) to 55 s (48 atoms, 12 k-points, cell with vacuum) on 4 vCPUs, summing to 1.9 min.", "r²SCAN relaxation in a fixed cell (48 atoms, 8 k-points, cell with vacuum, 6 steps): 23 s on 16 vCPUs (AMD EPYC).", "r²SCAN relaxation in a fixed cell, 5 runs (8 k-points, cell with vacuum): from 26 s (36 atoms, 6 steps) to 95 s (120 atoms, 7 steps) on 16 vCPUs, summing to 3.8 min.", "r²SCAN single point with band energies, 3 runs (cell with vacuum): from 48 s (60 atoms, 12 k-points, bands at 18 k-points) to 3.2 min (120 atoms, 8 k-points, bands at 18 k-points) on 16 vCPUs (AMD EPYC), summing to 4.9 min.", "r²SCAN single point with band energies, 2 runs (12 atoms, bands at 1 k-point): 3 s (49 k-points) and 4 s (32 k-points) on 4 vCPUs (AMD EPYC).", "HSE06 single point with band energies (12 atoms, 32 k-points, bands at 2 k-points): 16 s on 16 vCPUs (AMD EPYC).", "HSE06 single point, 3 runs (cell with vacuum): from 54 s (36 atoms, 6 k-points) to 76 s (72 atoms, 3 k-points) on 16 vCPUs (AMD EPYC), summing to 3.2 min.", "Together these used 13 vCPU-hours.", "These runs were for 5 cuts of its faces together."]}}